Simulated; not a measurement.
{"reaction": "[Ni(H₂O)₆]²⁺ + C₃H₃N₂⁻ ⇌ [Ni(C₃H₄N₂)(OH)(H₂O)₄]⁺ + H₂O", "what": "Binding of C₃H₃N₂⁻, to give Ni(II) with 1 × imidazole, at a net charge of +1", "ligand": {"name": "imidazole", "as_a_neutral_molecule": "C₃H₄N₂", "SMILES_without_its_movable_protons,_and_with_its_donors_numbered": "c1c[n-:1]c[n:2]1"}, "about": "An equilibrium in water at 25 °C and infinite dilution, of the sort that decides what wet etches, cleans and polishes dissolve and keep in solution. A complex here has one central atom, and is given in its lowest form found, with whatever number of bound waters that has. Ions and ligands are crossed to fill series, so many of these species would really precipitate, polymerise or react further, or form too slowly to be seen, and none of that is considered.", "series": ["Binding of C₃H₃N₂⁻, to give M(II) with 1 × imidazole, at a net charge of +1", "Binding of L, with a charge of −1, to give Ni(II) with 1 × L, at a net charge of +1", "Binding of C₃H₃N₂⁻, to give Ni(II) with n × imidazole, at a net charge of +2 − n"], "method": {"solvent": "There are two models of the water, both inside a continuum. The fuller one gives each solute 12 explicit outer waters, beyond any that are bound to its centre. The other has no outer waters. The continuum has no hydrogen bonds, and hydrates small or highly charged ions too weakly, so without outer waters a reaction that neutralises charge is often too favourable by many powers of ten.", "structures": "The learned potential OrbMol-v2, with a cheap continuum and corrections from DFT, searched the number of bound waters, the donors, the protons' places, the shape and the conformation. The lowest forms were then relaxed in B3LYP-D4 by PySCF, in C-PCM water with SMD's radii, with def2-SVP on H to F, def2-TZVP on heavier atoms (less the main groups' f functions), and diffuse functions on N, chalcogens and halogens. They were ranked by their free energy in ωB97M-V, the main method, less 8 kJ/mol for each bound water, which is our estimate of its gain from outer waters. The lowest was given outer waters, as were any close second and any likely form with one or two more bound waters, which may last only among outer ones. The lowest of those was then taken, by that method and the potential's vibrations, or by DFT's own where those were in doubt. It's used in every method. The model with no outer waters uses the form from which that cluster was begun, which needn't be its own lowest. Except under its clusters, a species is described below as it is with no outer waters.", "outer_waters": "The learned potential searched about 250 arrangements of the outer waters on that form, and B3LYP-D4 relaxed the whole of the likeliest cluster in which the solute keeps its protons and ligands. Its vibrations are from one-sided differences of DFT's forces, less the potential's estimate of their anharmonic error. A solute X has the chemical potential of X(H₂O)₁₂, less that of (H₂O)₁₂ at a twelfth of the liquid's concentration. One minimum so stands for the liquid's many arrangements. Bound waters may come off as it relaxes, which leaves more than 12 outer ones, and those further ones are subtracted at water's own chemical potential. The solute's conformation isn't searched again among the waters, so it may keep an inner hydrogen bond that they would really open. A free ligand, or an ion with only water's ligands, usually has the mean of two or three independent searches. Any CCSD(T) value with outer waters is ωB97M-V's, plus what CCSD(T) changes in the reaction without them, in which each proton is for this counted as H₃O⁺ less H₂O. There is none if a species has another form among the waters.", "free_energies": "All methods share the terms for nuclear motion: a rigid rotor with B3LYP-D4's unscaled harmonic vibrations, from differences of its forces, with Grimme's free-rotor entropy for modes under about 100 cm⁻¹. Small imaginary wavenumbers, which waters' nearly free turns often give, count as real. The terms include the spin's multiplicity and the symmetry number, which for a complex and its clusters is that of its donors on the nearest ideal polyhedron, halved if it's chiral and its ligand isn't. A linear complex has the whole molecule's, if that is larger. Other forms, conformers and orbital degeneracy aren't counted. Solutes are at 1 mol/L, and water is the pure liquid.", "energies": "Final energies are single points by PySCF, in the def2-TZVPD basis with density fitting, in SMD's continuum of water at 25 °C, with SMD18's radii for Br and I and at least 2 Å for each metal. Elements past Kr have def2's scalar-relativistic core potentials, and there is no other relativity, no spin–orbit coupling and no counterpoise correction. The second continuum is C-PCM, with 1.2 times the van der Waals radii (1.32 Å for H, and at least 2.4 Å for metals) and no surface tensions. The values in a vacuum are on the same structures. There most ions with two or more negative charges don't bind their last electrons, which only the basis holds in. Open shells are unrestricted. Several fillings of the centre's open shell were tried where its levels lie close.", "water": "With outer waters, a water molecule's chemical potential is the step from (H₂O)₁₂ to (H₂O)₁₃, by the means of about 16 searches of each. Without them, it's that of one molecule in the continuum, at 55.34 mol/L.", "properties": "Charges, spins and Wiberg's bond orders are of ωB97M-V's orbitals in SMD, in intrinsic atomic orbitals that are built on the free atoms' Hartree–Fock orbitals. The frontier levels are that calculation's too, where the lowest empty one is often a diffuse state, and the dipole is about the centre of mass.", "tests": "Of 464 species that were searched again with twice the starts, 13 came out over 14 kJ/mol lower with outer waters, which is 2.5 powers of ten in a constant, and 13 as much higher. The largest fall was 25 kJ/mol. Of 925 searches of outer waters on ions that had several, 1 ended over 25 kJ/mol above their middle one, or the lower of two. Such a stray is left out, but wouldn't be noticed in a complex with a ligand, which nearly always has only one. In 189 reactions with no outer waters, ωB97M-V/def2-QZVPPD was 2.9 kJ/mol from the main method on average (4.2% of their free energies' mean size). In 189 reactions with no outer waters, ωB97M-V by Psi4 was 0.9 kJ/mol from the main method on average (1.3% of their free energies' mean size).", "runs": "The runs below include those on rival forms, whose warnings needn't apply to the forms that are used."}, "results": [{"model": "with 12 outer waters", "equation": "[Ni(H₂O)₆]²⁺ + C₃H₃N₂⁻ ⇌ [Ni(C₃H₄N₂)(OH)(H₂O)₄]⁺ + H₂O", "known_error": "Against 553 binding constants that were measured, or follow from measured constants, ωB97M-V's values with 12 outer waters were 2.5 powers of ten off on average (50% of their mean size), with a mean error of +1.8. The other methods' average misses were: PBE0-D3(BJ) 3.3, r²SCAN-D4 2.9, CCSD(T) 2.5 (on 131). Between like-charged cases that differ only in the ion or the ligand, the 2741 changes were off by 67% of their measured mean size, and 92% of the 1754 of a power of ten or more had the right sign. Within one oxidation state, the 2708 changes were off by 67% of their measured mean size, and 92% of the 1736 of a power of ten or more had the right sign. The check of ωB97M-V, whose marks were 2 powers of ten, 50% and 85%, was missed. For the 270 with a ligand that we class, like this one, as binding by one donor, the mean error was +0.3, with a standard deviation of 1.9. For the 137 with this case's charges, the mean error was +1.3, with a standard deviation of 2.0. For the 43 with this ion, the mean error was +3.4, with a standard deviation of 2.5. For the 24 with this ligand, the mean error was +1.0, with a standard deviation of 1.2.", "scatter": "Independent searches of one solute's outer waters scatter by about 6 kJ/mol, which here is a standard deviation of about 1.3 in the value.", "log₁₀ K of binding": {"ωB97M-V": 12.5, "PBE0-D3(BJ)": 13.0, "r²SCAN-D4": 14.1}, "agreement": "The 3 methods agree in sign, and span 1.6, or 13% of ωB97M-V's value. They share the structures and the model of the water, whose errors aren't in that spread."}, {"model": "with no outer waters", "equation": "[Ni(H₂O)₆]²⁺ + C₃H₃N₂⁻ ⇌ [Ni(C₃H₄N₂)(OH)(H₂O)₄]⁺ + H₂O", "known_error": "Against 553 binding constants that were measured, or follow from measured constants, ωB97M-V's values with no outer waters were 9.3 powers of ten off on average (185% of their mean size), with a mean error of +9.3. The other methods' average misses were: PBE0-D3(BJ) 10.0, r²SCAN-D4 10.1, LC-ωPBE-D3(BJ) 10.4, CCSD(T) 9.1 (on 188). Between like-charged cases that differ only in the ion or the ligand, the 2741 changes were off by 121% of their measured mean size, and 93% of the 1754 of a power of ten or more had the right sign. Within one oxidation state, the 2708 changes were off by 120% of their measured mean size, and 93% of the 1736 of a power of ten or more had the right sign. The check of ωB97M-V, whose marks were 2 powers of ten, 50% and 85%, was missed. For the 270 with a ligand that we class, like this one, as binding by one donor, the mean error was +6.9, with a standard deviation of 5.1. For the 137 with this case's charges, the mean error was +7.7, with a standard deviation of 4.2. For the 43 with this ion, the mean error was +9.3, with a standard deviation of 5.4. For the 24 with this ligand, the mean error was +1.2, with a standard deviation of 1.1.", "log₁₀ K of binding": {"ωB97M-V": 10.3, "PBE0-D3(BJ)": 11.3, "r²SCAN-D4": 11.6, "LC-ωPBE-D3(BJ)": 12.7}, "agreement": "The 4 methods agree in sign, and span 2.4, or 23% of ωB97M-V's value. They share the structures and the model of the water, whose errors aren't in that spread.", "in_another_continuum": {"ωB97M-V in C-PCM": 14.6}}], "free_energy's_parts_kJ_per_mol": {"ωB97M-V energy in a vacuum": -919.7, "ωB97M-V SMD solvation": 846.6, "B3LYP-D4 nuclear motion, with spin and symmetry": 14.6, "total with no outer waters": -58.6, "ωB97M-V change to the model with outer waters": -13.0, "total with 12 outer waters": -71.6}, "species": [{"species": "[Ni(H₂O)₆]²⁺", "spin": "triplet", "spins_tried": ["triplet"], "ωB97M-V_⟨S²⟩": 2.003, "coordination_number": 6, "shape": "octahedral", "bonds_to_the_centre": [{"donor": "H₂O", "B3LYP-D4_lengths_Å": [2.083, 2.084, 2.085, 2.086, 2.086, 2.088], "ωB97M-V_bond_orders": [0.17, 0.17, 0.17, 0.17, 0.17, 0.16]}], "ωB97M-V_charges_e": {"Ni": 1.42, "H₂O, on average": 0.1}, "ωB97M-V_spin_on_the_centre": 1.78, "most_positive_proton": {"on": "O", "ωB97M-V_charge_e": 0.436, "B3LYP-D4_bond_length_Å": 0.972}, "ωB97M-V_levels_eV": {"highest filled": -11.33, "lowest empty": 0.349}, "ωB97M-V_dipole_D": 3.65, "ωB97M-V_SMD_solvation_energy_kJ_per_mol": -916.6, "B3LYP-D4_zero_point_energy_kJ_per_mol": 390.5, "B3LYP-D4_symmetric_stretch_of_the_bonds_to_the_centre_cm⁻¹": 361, "symmetry_number": 24, "searched": {"relaxations by the learned potential": 264, "constitutions ranked by DFT": 7, "forms that DFT began to relax": 5}, "its_clusters_with_outer_waters": [{"hydrogen_bonds_given_to_the_outer_waters": 12, "hydrogen_bonds_taken_from_them": 6, "ωB97M-V_charge_on_them_e": 0.51, "B3LYP-D4_bonds_to_the_centre_Å": {"H₂O": [2.1, 2.103, 2.104, 2.112, 2.113, 2.114]}, "ωB97M-V_chemical_potential_less_that_with_no_outer_waters_kJ_per_mol": -19.2}, {"hydrogen_bonds_given_to_the_outer_waters": 12, "hydrogen_bonds_taken_from_them": 5, "ωB97M-V_charge_on_them_e": 0.55, "B3LYP-D4_bonds_to_the_centre_Å": {"H₂O": [2.098, 2.099, 2.101, 2.102, 2.119, 2.124]}, "ωB97M-V_chemical_potential_less_that_with_no_outer_waters_kJ_per_mol": -19.9}, {"hydrogen_bonds_given_to_the_outer_waters": 12, "hydrogen_bonds_taken_from_them": 5, "ωB97M-V_charge_on_them_e": 0.56, "B3LYP-D4_bonds_to_the_centre_Å": {"H₂O": [2.079, 2.094, 2.108, 2.108, 2.121, 2.14]}, "ωB97M-V_chemical_potential_less_that_with_no_outer_waters_kJ_per_mol": -19.3}]}, {"species": "C₃H₃N₂⁻", "spin": "singlet", "ωB97M-V_most_negative_donor's_charge_e": -0.58, "ωB97M-V_levels_eV": {"highest filled": -7.769, "lowest empty": 1.489}, "ωB97M-V_dipole_D": 1.73, "ωB97M-V_SMD_solvation_energy_kJ_per_mol": -265.9, "B3LYP-D4_zero_point_energy_kJ_per_mol": 152.1, "symmetry_number": 2, "searched": {"relaxations by the learned potential": 132, "constitutions ranked by DFT": 1, "forms that DFT began to relax": 1}, "its_clusters_with_outer_waters": [{"hydrogen_bonds_given_to_the_outer_waters": 0, "hydrogen_bonds_taken_from_them": 4, "ωB97M-V_charge_on_them_e": -0.36, "ωB97M-V_chemical_potential_less_that_with_no_outer_waters_kJ_per_mol": 6.2}, {"hydrogen_bonds_given_to_the_outer_waters": 0, "hydrogen_bonds_taken_from_them": 4, "ωB97M-V_charge_on_them_e": -0.37, "ωB97M-V_chemical_potential_less_that_with_no_outer_waters_kJ_per_mol": -1.5}, {"hydrogen_bonds_given_to_the_outer_waters": 0, "hydrogen_bonds_taken_from_them": 4, "ωB97M-V_charge_on_them_e": -0.36, "ωB97M-V_chemical_potential_less_that_with_no_outer_waters_kJ_per_mol": -8.1}]}, {"species": "[Ni(C₃H₄N₂)(OH)(H₂O)₄]⁺", "spin": "triplet", "spins_tried": ["triplet"], "ωB97M-V_⟨S²⟩": 2.003, "coordination_number": 6, "shape": "octahedral", "opposite_each_other": ["H₂O and H₂O", "H₂O and H₂O", "OH and ring N of C₃H₄N₂"], "bonds_to_the_centre": [{"donor": "ring N of C₃H₄N₂", "B3LYP-D4_lengths_Å": [2.045], "ωB97M-V_bond_orders": [0.22]}, {"donor": "OH", "B3LYP-D4_lengths_Å": [2.007], "ωB97M-V_bond_orders": [0.25]}, {"donor": "H₂O", "B3LYP-D4_lengths_Å": [2.135, 2.136, 2.137, 2.189], "ωB97M-V_bond_orders": [0.14, 0.15, 0.14, 0.13]}], "ωB97M-V_charges_e": {"Ni": 1.37, "C₃H₄N₂": 0.13, "OH": -0.76, "H₂O, on average": 0.06}, "ωB97M-V_spin_on_the_centre": 1.77, "the_ligands'_movable_protons_are_on": {"ring N": 1}, "most_positive_proton": {"on": "O", "ωB97M-V_charge_e": 0.43, "B3LYP-D4_bond_length_Å": 0.971}, "ωB97M-V_levels_eV": {"highest filled": -9.238, "lowest empty": 0.56}, "ωB97M-V_dipole_D": 7.04, "ωB97M-V_SMD_solvation_energy_kJ_per_mol": -305.1, "B3LYP-D4_zero_point_energy_kJ_per_mol": 483.3, "symmetry_number": 4, "searched": {"relaxations by the learned potential": 528, "constitutions ranked by DFT": 32, "forms that DFT began to relax": 10}, "other_forms": [{"form": "[Ni(C₃H₄N₂)(OH)(H₂O)₃]⁺", "spin": "triplet", "shape": "square pyramidal", "donors": {"ring N of C₃H₄N₂": 1, "H₂O": 3, "OH": 1}, "the_ligands'_movable_protons_are_on": {"ring N": 1}, "free_energy_above_it_with_no_outer_waters_kJ_per_mol": {"ωB97M-V": 3.8, "PBE0-D3(BJ)": 0.5, "r²SCAN-D4": 7.3, "LC-ωPBE-D3(BJ)": -2.3}}], "B3LYP-D4_harmonic_wavenumbers_cm⁻¹": "24 60 71 82 92 114 115 123 129 130 139 157 167 197 212 215 237 249 274 296 302 425 434 437 448 459 508 554 565 592 617 659 665 690 730 764 857 892 933 959 1075 1098 1138 1201 1280 1377 1456 1536 1564 1576 1577 1579 1585 3273 3282 3292 3386 3598 3750 3753 3755 3801 3815 3827 3828 3829", "B3LYP-D4_atoms_Å": "Ni 0.000 0.000 0.000; C -0.318 -3.768 -1.915; C 0.152 -2.481 -1.828; N -0.321 -1.907 -0.664; C -1.063 -2.825 -0.058; N -1.081 -3.962 -0.785; H -0.180 -4.546 -2.661; H 0.792 -1.937 -2.517; H -1.591 -2.704 0.885; O 0.081 1.826 0.828; O -1.843 0.101 1.175; O 1.054 -0.734 1.706; O 1.874 0.131 -1.016; O -0.931 0.751 -1.772; H 0.018 2.521 0.157; H 1.868 0.832 -1.688; H -2.640 0.162 0.625; H 1.004 -0.109 2.447; H -1.391 1.593 -1.622; H 0.713 -1.573 2.056; H -1.578 -4.815 -0.535; H -1.525 1.031 1.295; H -1.605 0.153 -2.132; H 2.582 0.384 -0.401", "its_clusters_with_outer_waters": [{"hydrogen_bonds_given_to_the_outer_waters": 8, "hydrogen_bonds_taken_from_them": 4, "ωB97M-V_charge_on_them_e": 0.11, "B3LYP-D4_bonds_to_the_centre_Å": {"ring N of C₃H₄N₂": [2.061], "OH": [2.047], "H₂O": [2.136, 2.145, 2.152, 2.153]}, "ωB97M-V_chemical_potential_less_that_with_no_outer_waters_kJ_per_mol": -42.6}], "the_first_cluster's_B3LYP-D4_atoms_Å": "Ni 0.000 0.000 0.000; C -0.811 -3.300 -2.552; C -0.209 -2.104 -2.250; N -0.568 -1.726 -0.973; C -1.368 -2.674 -0.506; N -1.537 -3.641 -1.433; H -0.787 -3.926 -3.441; H 0.447 -1.494 -2.865; H -1.832 -2.695 0.477; O 0.502 1.727 0.979; O -1.845 -0.035 1.109; O 0.994 -1.199 1.484; O 1.866 -0.047 -1.037; O -0.899 1.183 -1.546; H 0.945 2.327 0.363; H 1.840 0.629 -1.752; H -2.635 -0.200 0.521; H 1.605 -0.652 2.006; H -1.461 1.919 -1.199; H 0.318 -1.510 2.139; H -2.103 -4.479 -1.316; H -1.983 0.855 1.504; H -1.501 0.652 -2.125; H 2.584 0.260 -0.434; O 3.738 1.009 0.684; H 4.646 0.702 0.822; H 3.301 1.009 1.570; O 3.006 3.323 -0.717; H 3.317 2.564 -0.173; H 2.669 3.971 -0.081; O -2.709 -0.236 -3.011; H -2.447 -0.913 -3.652; H -3.398 0.330 -3.443; O -1.704 2.600 1.878; H -0.750 2.355 1.575; H -1.638 3.076 2.718; O 2.084 1.197 2.883; H 2.406 2.004 3.312; H 1.431 1.498 2.133; O 0.235 0.245 4.730; H 0.903 0.594 4.089; H -0.303 1.013 4.972; O -3.926 -0.488 -0.520; H -3.482 -0.585 -1.392; H -4.407 0.364 -0.613; O -2.543 3.178 -0.579; H -2.300 3.134 0.384; H -2.352 4.084 -0.866; O 1.451 2.138 -2.710; H 0.546 1.962 -2.371; H 1.897 2.667 -2.010; O -4.943 2.050 -1.119; H -5.688 2.532 -0.728; H -4.127 2.563 -0.887; O -1.068 -1.665 3.209; H -1.545 -1.137 2.530; H -0.701 -0.988 3.826; O -4.723 1.413 -3.787; H -4.879 1.736 -2.866; H -4.468 2.199 -4.293"}], "run_times": ["a search by a learned potential (OrbMol-v2, with a cheap continuum), with single points by B3LYP-D4 in C-PCM water in PySCF, 4 runs (3 to 24 atoms): 18 to 565 s each on 8 vCPUs (AMD EPYC, Intel Xeon).", "relaxation of the likeliest forms by B3LYP-D4 in C-PCM water, in PySCF, 2 runs (19 to 21 atoms): 210 to 481 s each on 8 vCPUs (AMD EPYC).", "a search by a learned potential (OrbMol-v2, with a cheap continuum), with single points and forces by B3LYP-D4 in C-PCM water in PySCF, 3 runs (19 to 24 atoms): 189 to 658 s each on 8 vCPUs (AMD EPYC, Intel Xeon).", "relaxation of the likeliest forms by B3LYP-D4 in C-PCM water, in PySCF, 2 runs (3 to 8 atoms): 17 to 31 s each on 4 vCPUs (AMD EPYC).", "vibrations by B3LYP-D4 in C-PCM water, in PySCF, 2 runs (3 to 8 atoms): 5 to 59 s each on 4 vCPUs (AMD EPYC).", "def2-TZVPD single points in PySCF, in four functionals in SMD water, and in ωB97M-V also in C-PCM and a vacuum, 11 runs (3 to 24 atoms): 11 to 1,312 s each on 4 vCPUs (AMD EPYC).", "vibrations by B3LYP-D4 in C-PCM water, in PySCF, 3 runs (19 to 24 atoms): 258 to 780 s each on 16 vCPUs (AMD EPYC, Intel Xeon).", "a search of outer waters by a learned potential (OrbMol-v2, with a cheap continuum), 7 runs (44 to 60 atoms): 441 to 1,509 s each on 32 vCPUs (AMD EPYC, Intel Xeon).", "relaxation with outer waters by B3LYP-D4 in C-PCM water, in PySCF, 6 runs (44 to 55 atoms): 346 to 1,260 s each on 16 vCPUs (AMD EPYC, Intel Xeon).", "vibrations with outer waters by B3LYP-D4 in C-PCM water, in PySCF, 16 runs (44 to 60 atoms): 1,259 to 2,738 s each on 32 vCPUs (AMD EPYC, Intel Xeon).", "def2-TZVPD single points in PySCF, in three functionals in SMD water, 6 runs (44 to 55 atoms): 520 to 1,486 s each on 16 vCPUs (AMD EPYC, Intel Xeon).", "relaxation of the likeliest forms by B3LYP-D4 in C-PCM water, in PySCF (24 atoms): 1,181 s on 16 vCPUs (AMD EPYC).", "relaxation with outer waters by B3LYP-D4 in C-PCM water, in PySCF (60 atoms): 1,978 s on 32 vCPUs (Intel Xeon).", "def2-TZVPD single points in PySCF, in three functionals in SMD water (60 atoms): 1,381 s on 32 vCPUs (AMD EPYC)."]}